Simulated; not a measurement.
{"formula": "SmAlO3", "space_group": "Pnma", "property": "the electronic and static permittivities, Born charges and optical vibrations at Γ", "method": {"name": "the dielectric response, starting from the crystal as relaxed in RPBE", "program": "our DFT code", "run_in": "RPBE", "as_run": ["Our DFT code calculated the response to a field and the vibrations at Γ by perturbation theory in RPBE, for the relaxed crystal."], "by_quantity": ["birefringence: RPBE, of the electrons alone, at long wavelengths; in size", "refractive index: RPBE, of the electrons alone, at long wavelengths"], "in_general": "Perturbation theory gives the electronic permittivity and, except in most magnets, the Born charges. Where it can't take the ground state's functional, another stands in. Harmonic vibrations give the ions' part. Against measurements, r²SCAN's electronic permittivity was typically 5% off (HSE06's 2%), at worst 31% high or 66% low, and the top frequency 3%. Across 120 crystals, r²SCAN's static permittivity was typically 4% off below 20, and 21% above. Our DFT code gives the electrons' response and force constants. A repeat uses VASP. Our own scripts take slopes where runs give only forces or Berry phases, impose symmetry and sum rules, find the modes, and apply Gonze and Lee's formulas.", "caveats": ["Our PAW files hold the 4f electrons of Sm in the core, as those of a trivalent ion, so its 4f moments and levels are left out unless a method treats that shell by name."]}, "notes": ["Our DFT code calculated the response to a field and the vibrations at Γ by perturbation theory in RPBE, for the relaxed crystal."], "values": {"electronic_permittivity": 4.34, "static_permittivity": 21.4, "refractive_index": 2.082, "birefringence": 0.04, "lowest_optical_vibration_at_Γ_in_cm⁻¹": 90, "highest_vibration_at_Γ_without_the_longitudinal_shift_in_cm⁻¹": 689, "highest_vibration_at_Γ_with_the_longitudinal_shift_in_cm⁻¹": 689}, "structure": {"cell": {"a": 5.418, "b": 7.608, "c": 5.356}, "sites": [["Sm", "4c", 0.039, 0.25, 0.4904], ["Al", "4a", 0, 0, 0], ["O", "4c", 0.4846, 0.25, 0.5739], ["O", "8d", 0.2166, 0.5396, 0.7176]], "relaxed_in": "RPBE", "starting_structure": "a measured one from the Crystallography Open Database"}, "notes_on_the_results": {"notes": ["Electronic permittivity ε∞, with the ions held: 4.34 along a, 4.25 along b and 4.42 along c, with a mean of 4.34. Well below the gap and above the vibrations, the mean gives a refractive index of 2.082, and the birefringence is 0.040.", "Born charges in e, as means over directions: Sm +4.07, Al +3.00, O1 −2.36 (principal values −2.57, −2.42 and −2.08), O2 −2.36.", "Static permittivity, with the ions free and the cell held: 22.1 along a, 20.5 along b and 21.6 along c, with a mean of 21.4. Of the 17.0 that the ions add to the mean, 3.75 comes from the vibration at 188 cm⁻¹ (kinetic energy 49% O, 34% Sm and 17% Al), 3.69 from that at 192 cm⁻¹ (51% O, 32% Sm and 17% Al) and 3.54 from that at 188 cm⁻¹ (53% O, 31% Sm and 16% Al). The lowest vibration that adds 0.1 or more is at 123 cm⁻¹ (89% Sm), and adds 0.26. The polar vibrations' mean frequency, weighted by what each adds and taken over inverse squares, is 217 cm⁻¹.", "Optical vibrations at Γ, without the longitudinal shift, run from 90 to 689 cm⁻¹, and number 57. The lowest one's kinetic energy is 93% Sm, and the highest one's 100% O. With the field that a long polar wave brings, the polar vibrations reach 687 cm⁻¹ at most, so the highest frequency is still the 689 of one that isn't polar."]}, "run_times": {"this_calculation": ["Our DFT code, RPBE DFPT Γ-point phonons, permittivity and Born charges with their ground state (20 atoms, 36 k-points, 144-point k-mesh for the field's response in a reduced basis): 2.5 min on 16 vCPUs (AMD EPYC)."]}}